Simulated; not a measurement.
{"material": "amorphous Ge₄₆Sb₁₆Se₃₈", "family": "selector and phase-change alloys", "design": {"base": "Ge", "second": "Se", "second_percent": 38, "third": "Sb", "third_percent": 16, "fourth": null, "fourth_percent": 0}, "nominal_atomic_percent": {"Ge": 46.0, "Sb": 16.0, "Se": 38.0}, "method": "One cell of this glass, which learned potentials quenched from the melt and DFT then relaxed. One cell's values scatter about the glass's. The melts were cooled under a load, which was chosen to bring six trial glasses near their measured densities. So fast a quench leaves more disorder than a real glass has, and the composition may really crystallise or unmix. VASP then calculated the cells in r²SCAN+rVV10 at one k-point, without spin. A cell counts as relaxed if no force is over 0.15 eV/Å. A learned potential proposes how the ions follow a strain or a field, and directions in which it slides are pinned. That can leave one cell's modulus a fifth too high. The moduli are Voigt's averages, an upper bound. Neighbours are counted within 0.4 Å of the sum of their covalent radii but not across four-membered rings, and their means are over the atoms. The mean bond length averages each kind of bond's median. The formation energy is from the elements' crystals and molecules, whose runs had their own cutoff and k-meshes, with no correction. The electrons' responses are plain r²SCAN's. The spectrum is of independent electrons on a finer mesh, with the empty bands raised by HSE06's shift. Tauc's line is fitted where α is 100,000 to 400,000 per cm. The index is at 1550 nm, from that spectrum alone. The index leaves out the defects' absorption, below the Tauc gap or under 0.25 eV in r²SCAN. A nearly gapless cell's index can be a fifth from the others'.", "check_against_measurements": {"summary": "Against measurements on chalcogenide films and glasses, this method's mean error, and its root-mean-square error in a change, were: density 3% low and 4% (32 cases, and 1 with no value); Young's modulus 14% low and 20% (32 cases); index 7% high and 11% (18 cases); dielectric constant κ 4% high and 24% (8 cases, and 2 with no value); Tauc gap 22% low and 29% (27 cases). Over amorphous materials of all sorts, they were 1% high and 2% for 50 bond lengths, and 1% high and 13% for 53 coordination numbers. Between like materials the Tauc gap did no better than predicting no change. There were too few cases to judge dielectric constant κ. No formation energy or thermal conductivity was compared.", "properties": {"density": {"bar": "met", "least_change_taken_as_resolved": "10%"}, "Young's modulus": {"bar": "missed, with an error in a change of 20%, against a bar of 13% and 44% for predicting no change", "least_change_taken_as_resolved": "22%"}, "refractive index": {"bar": "missed, with an error in a change of 11%, against a bar of 3.5% and 22% for predicting no change", "least_change_taken_as_resolved": "13%"}, "mean bond length": {"bar": "missed, with an error in a change of 2.7% among films, against a bar of 2% and 22% for predicting no change", "least_change_taken_as_resolved": "4%"}, "mean coordination number": {"bar": "missed, with an error in a change of 13% (15% among films), against a bar of 10% and 69% for predicting no change", "least_change_taken_as_resolved": "17%"}}, "failed": {"Tauc gap, between like materials": "an error in a change of 29%, against a bar of 9% and 24% for predicting no change"}}, "atoms_in_the_cell": {"Ge": 46, "Sb": 16, "Se": 38}, "density_g_per_cm3": 5.158, "youngs_modulus_gpa": 38.551, "mean_coordination": 3.18, "mean_bond_length_angstrom": 2.533, "formation_energy_ev_per_atom": -0.05, "refractive_index": 4.224, "tauc_gap_ev": 0.503, "bulk_modulus_gpa": 29.529, "shear_modulus_gpa": 15.031, "hse06_gap_between_levels_at_gamma_ev": 0.625, "failures": ["It gave no response to a field. Its gap in r²SCAN is under 0.25 eV, which is too narrow for a finite field."], "structure_from_the_learned_potential": {"cubic_cell_side_angstrom": 13.904, "positions_angstrom": {"Ge": [[7.843, 7.446, 0.393], [10.164, 0.244, 7.046], [8.954, 2.01, 12.92], [9.46, 4.315, 12.302], [3.749, 9.846, 7.179], [8.779, 1.848, 3.975], [0.526, 1.755, 4.415], [12.825, 3.568, 3.89], [4.285, 0.587, 3.489], [1.339, 9.589, 13.261], [6.297, 11.111, 9.996], [4.12, 5.946, 4.135], [3.537, 5.919, 10.518], [12.457, 12.284, 9.269], [4.388, 5.367, 1.712], [7.169, 10.083, 2.655], [2.743, 2.606, 3.593], [0.168, 5.272, 2.557], [12.003, 11.108, 7.091], [11.892, 4.479, 8.863], [6.814, 0.045, 4.002], [1.389, 12.975, 1.259], [5.671, 8.783, 10.701], [0.17, 7.48, 3.799], [12.091, 8.886, 0.312], [10.949, 1.844, 0.563], [7.001, 2.999, 7.286], [0.722, 11.182, 9.861], [9.799, 5.775, 8.623], [3.974, 7.638, 0.733], [13.217, 7.284, 6.149], [8.474, 5.11, 0.53], [1.361, 9.848, 7.807], [12.213, 0.638, 8.269], [4.799, 7.524, 7.541], [6.513, 3.891, 1.499], [0.316, 1.286, 6.929], [5.781, 7.679, 12.936], [11.338, 8.7, 6.969], [0.972, 10.543, 1.617], [8.804, 11.259, 0.245], [10.668, 3.023, 2.737], [3.684, 1.815, 7.827], [8.209, 13.52, 8.373], [11.887, 4.797, 12.563], [4.062, 10.934, 4.879]], "Sb": [[0.426, 13.808, 12.835], [12.307, 11.865, 13.429], [6.419, 1.627, 13.875], [12.696, 9.65, 2.897], [12.097, 4.869, 6.167], [12.173, 6.218, 0.893], [10.583, 11.588, 11.091], [7.887, 5.345, 10.4], [13.209, 6.152, 10.549], [8.888, 0.056, 10.948], [11.303, 13.436, 1.79], [2.183, 3.88, 1.286], [2.543, 12.609, 11.206], [3.462, 9.783, 2.424], [1.384, 2.243, 10.206], [9.319, 5.747, 5.957]], "Se": [[5.863, 6.903, 5.47], [1.491, 4.753, 11.348], [6.823, 7.992, 8.735], [3.065, 13.115, 5.024], [10.69, 12.403, 5.507], [1.769, 7.271, 13.672], [0.242, 10.92, 5.999], [9.375, 10.849, 2.629], [8.14, 11.151, 8.446], [3.004, 4.247, 5.349], [6.455, 11.273, 4.648], [1.096, 3.384, 7.832], [7.423, 2.908, 9.71], [7.721, 0.14, 1.642], [3.633, 13.763, 1.274], [12.877, 2.742, 13.35], [3.949, 2.282, 10.231], [13.724, 9.583, 11.394], [9.607, 8.838, 13.411], [5.085, 5.393, 12.283], [6.612, 12.856, 11.638], [3.393, 10.736, 12.805], [1.911, 13.867, 8.15], [10.759, 7.929, 9.185], [4.423, 11.671, 8.617], [0.931, 7.437, 7.882], [6.371, 10.736, 0.545], [6.893, 3.443, 3.817], [9.451, 2.454, 6.36], [9.557, 8.295, 5.487], [7.082, 7.698, 2.656], [10.09, 5.379, 2.366], [4.19, 5.287, 8.346], [2.54, 7.967, 4.242], [6.247, 0.614, 7.385], [3.316, 8.308, 10.367], [11.669, 2.289, 9.893], [13.755, 13.707, 3.08]]}}, "structure_relaxed_by_dft": {"cubic_cell_side_angstrom": 13.871, "positions_angstrom": {"Ge": [[7.708, 7.508, 0.37], [10.113, 0.166, 6.941], [8.913, 1.941, 12.949], [9.383, 4.315, 12.376], [4.036, 10.005, 7.158], [8.897, 1.676, 3.889], [0.419, 1.786, 4.414], [12.759, 3.65, 3.86], [4.135, 0.666, 3.443], [1.333, 9.525, 13.182], [6.291, 11.12, 9.982], [4.087, 5.938, 4.132], [3.621, 5.617, 10.454], [12.458, 12.205, 9.187], [4.348, 5.355, 1.731], [7.009, 10.219, 2.56], [2.597, 2.611, 3.53], [0.237, 5.277, 2.563], [12.054, 11.069, 6.99], [12.109, 4.294, 8.965], [6.571, 0.276, 4.016], [1.343, 12.949, 1.264], [5.699, 8.693, 10.561], [0.259, 7.493, 3.766], [12.091, 8.744, 0.283], [10.939, 1.941, 0.613], [7.142, 3.086, 7.311], [0.762, 11.13, 9.754], [10.034, 5.727, 8.714], [3.912, 7.646, 0.744], [13.251, 7.285, 6.096], [8.374, 5.186, 0.592], [1.579, 9.868, 7.725], [12.121, 0.577, 8.229], [4.524, 7.393, 7.508], [6.452, 3.904, 1.565], [0.257, 1.341, 6.947], [5.67, 7.565, 12.809], [11.376, 8.691, 6.902], [1.027, 10.506, 1.578], [8.901, 11.151, 0.132], [10.628, 3.142, 2.733], [3.621, 2.279, 8.056], [8.149, 13.464, 8.274], [11.811, 4.736, 12.576], [3.804, 11.167, 4.919]], "Sb": [[0.456, 13.743, 12.812], [12.176, 11.941, 13.38], [6.338, 1.726, 13.834], [12.708, 9.597, 2.835], [12.177, 4.852, 6.175], [12.128, 6.151, 0.939], [10.544, 11.66, 11.006], [7.995, 5.522, 10.417], [13.27, 6.103, 10.722], [9.075, 0.27, 10.718], [11.234, 13.496, 1.883], [2.159, 3.849, 1.228], [2.601, 12.504, 11.16], [3.514, 9.88, 2.439], [1.203, 2.056, 10.285], [9.379, 5.69, 6.047]], "Se": [[5.84, 6.764, 5.471], [1.538, 4.621, 11.394], [6.745, 7.827, 8.581], [2.926, 13.4, 5.133], [10.726, 12.325, 5.382], [1.722, 7.196, 13.589], [0.349, 10.917, 5.942], [9.299, 10.804, 2.567], [8.04, 11.087, 8.302], [2.808, 4.259, 5.277], [6.272, 11.439, 4.518], [1.12, 3.411, 7.95], [7.424, 3.051, 9.753], [7.53, 0.18, 1.674], [3.648, 13.478, 1.323], [12.869, 2.692, 13.264], [3.749, 2.009, 10.547], [13.66, 9.592, 11.354], [9.618, 8.683, 13.313], [5.209, 5.202, 12.224], [6.775, 12.8, 11.589], [3.434, 10.547, 12.638], [1.774, 13.861, 8.193], [10.823, 7.989, 9.133], [4.404, 11.869, 8.723], [0.995, 7.468, 7.839], [6.443, 10.788, 0.338], [6.911, 3.269, 3.836], [9.539, 2.422, 6.305], [9.564, 8.216, 5.46], [7.029, 7.813, 2.657], [9.986, 5.508, 2.448], [4.418, 4.817, 8.403], [2.6, 8.032, 4.256], [6.221, 0.758, 7.46], [3.346, 8.021, 10.285], [11.321, 2.049, 9.917], [13.667, 13.579, 3.145]]}}, "run_times": ["melt and quench on a learned NEP in LAMMPS, and an anneal on PET-MAD-S 1.6, 6 runs (100 atoms): 921 to 1,628 s each on 4 vCPUs (AMD EPYC).", "r²SCAN+rVV10 relaxation in VASP, 6 runs (100 atoms): 739 to 1,120 s each on 16 vCPUs (AMD EPYC, Intel Xeon).", "r²SCAN response to a field in VASP, with no result, 2 runs: 130 to 5,190 s each on 16 vCPUs (AMD EPYC, Intel Xeon).", "r²SCAN+rVV10 elastic constants in VASP, 6 runs (100 atoms): 582 to 936 s each on 16 vCPUs (AMD EPYC, Intel Xeon).", "HSE06 levels in VASP, 4 runs (100 atoms): 95 to 155 s each on 16 vCPUs (AMD EPYC, Intel Xeon).", "r²SCAN optical spectrum in VASP, 4 runs (100 atoms): 285 to 610 s each on 16 vCPUs (AMD EPYC, Intel Xeon).", "r²SCAN response to a field in VASP, 2 runs (100 atoms): 1,699 to 2,162 s each on 16 vCPUs (AMD EPYC, Intel Xeon).", "r²SCAN+rVV10 force constants in VASP, 2 runs (100 atoms): 472 to 513 s each on 16 vCPUs (AMD EPYC)."]}